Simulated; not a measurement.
{"formula": "BaDy2CuO5", "space_group": "Pnma", "property": "relaxed structure and ground state", "method": {"name": "PBE0", "program": "our DFT code", "in_general": "The crystal is relaxed with density functional theory in our DFT code, a plane-wave PAW code, using PBE0, a hybrid functional with a quarter of exact exchange, with spin. DFT starts from a learned potential's guess (PET-MAD or PET-OMat) where that lies near the starting structure, and from the starting structure too where the guess goes far. A few collinear magnetic orders are tried wherever a moment survives, and the relaxation keeps the starting symmetry unless such an order lowers it. All this is at 0 K, for perfectly ordered crystals, without zero-point energy, spin–orbit coupling, a Hubbard U or long-range dispersion forces. Here r²SCAN relaxes each crystal first and searches its magnetic orders. PBE0 then relaxes it again on a coarser k-mesh, and its energy is corrected to the usual mesh by the change that r²SCAN shows between the two. In HSE06, where we tested it, that leaves an error of about 2 meV per atom in an insulator, and up to 20 in a metal. Where both functionals give a crystal no moments and a gap of over 0.15 eV, and r²SCAN shows that the coarser mesh displaces its structure, that is corrected in the same way.", "caveats": ["Holding 4f in the core can leave false steps in formation energy against La and Lu, which keep it in the valence. We haven't measured them in PBE0. A frozen 4f shell overstates the lanthanides' contraction. In our r²SCAN tests against measured cells, insulators' volumes were typically 2% too large with Pr or Nd and 1 to 2% too small with Dy to Tm, against 0.5% too large with Y, La or Lu.", "Our PAW files hold the 4f electrons of Dy in the core, as those of a trivalent ion, so its 4f moments and levels are left out unless a method treats that shell by name."]}, "notes": ["Dy is calculated as trivalent, with its 4f electrons held in the core, so their moment and levels are left out. Its PAW file is pslibrary's, regenerated by Quantum ESPRESSO 7.5's atomic code with an added f projector that was set by agreement with VASP.", "Holding 4f in the core can leave false steps in formation energy against La and Lu, which keep it in the valence. We haven't measured them in PBE0. A frozen 4f shell overstates the lanthanides' contraction. In our r²SCAN tests against measured cells, insulators' volumes were typically 2% too large with Pr or Nd and 1 to 2% too small with Dy to Tm, against 0.5% too large with Y, La or Lu."], "values": {"volume_Å3_per_atom": 13.62, "density_g_per_cm3": 8.21, "band_gap_eV": 4.55, "least_direct_gap_eV": 4.55, "magnetic_order_without_4f_moments": "antiferromagnetic", "net_spin_moment_without_4f_moments_μB_per_formula_unit": 0.0, "largest_atomic_spin_moment_without_4f_moments_μB": 0.71}, "structure": {"cell": {"a": 12.14, "b": 5.649, "c": 7.152}, "sites": [["Ba", "4c", 0.0953, 0.25, 0.0688], ["Dy", "4c", 0.2122, 0.25, 0.6146], ["Dy", "4c", 0.4262, 0.25, 0.896], ["Cu", "4c", 0.3398, 0.25, 0.2845], ["O", "4c", 0.4006, 0.25, 0.5809], ["O", "8d", 0.0683, 0.5072, 0.6631], ["O", "8d", 0.2279, 0.0047, 0.3547]], "relaxed_in": "PBE0", "starting_structure": "a measured one from the Crystallography Open Database", "before_relaxation": {"space_group": "Pnma", "cell": {"a": 12.248, "b": 5.66, "c": 7.173}, "sites": [["Ba", "4c", 0.0955, 0.25, 0.0704], ["Dy", "4c", 0.2111, 0.25, 0.6158], ["Dy", "4c", 0.4259, 0.25, 0.8961], ["Cu", "4c", 0.3406, 0.25, 0.285], ["O", "4c", 0.4005, 0.25, 0.5683], ["O", "8d", 0.0643, 0.5044, 0.6628], ["O", "8d", 0.2338, 0.0038, 0.3352]]}}, "measured": ["Measured at an unlisted temperature: a = 12.248 Å, b = 5.660 Å and c = 7.173 Å (Kan et al., Journal of the European Ceramic Society 21, 2593, 2001; COD 1526528). The relaxed volume is 1.4% smaller. In the measured cell, the relaxed fractional coordinates put every atom within 0.16 Å of its measured place."], "notes_on_the_results": {"notes": ["Relaxed BaDy₂CuO₅: space group Pnma, 36 atoms in the primitive cell, 13.62 Å³ per atom, 8.21 g/cm³", "Neighbours: Ba has 11 O at 2.59 to 3.26 Å and 2 Cu at 3.28 and 3.34 Å. Dy1 has 7 O (3 at 2.30, 2 at 2.33 and 2 at 2.36 Å). Dy2 has 7 O at 2.27 to 2.38 Å and 1 Cu at 2.97 Å. Cu has 5 O (2 at 1.97, 2 at 2.00 and 1 at 2.25 Å) and 2 Dy at 2.82 and 2.97 Å [CuO₅ square pyramid]. O1 has 1 Cu at 2.25 Å, 2 Dy at 2.27 and 2.30 Å and 3 Ba (1 at 2.59 and 2 at 2.83 Å). O2 and O3 have 1 Cu at 1.97 to 2.00 Å, 3 Dy at 2.29 to 2.38 Å and 2 Ba at 2.95 to 3.26 Å. The shortest Dy–Dy distance is 3.29 Å, Ba–Dy 3.54 Å and Ba–Ba 3.78 Å.", "DFT ends in this structure both from the starting structure and from a learned potential's guess. Those two relaxations were in r²SCAN, from whose result PBE0 went on.", "Formation energy: −2.863 eV per atom, from bcc Ba (space group Im-3m), hcp Dy (space group P6_3/mmc, with weak antiferromagnetic 5d moments in PBE0), fcc Cu (space group Fm-3m) and O₂ molecules.", "Magnetism: antiferromagnetic, with no net moment. Spins are opposed in half of the Cu–Cu pairs at 5.05 Å and in all at 5.65 Å. The spins form alternating (011) layers, 4.4 Å apart. The moments within atomic spheres, whose radii are about 0.4 of each atom's shortest bond and so grow with it, are Cu ±0.71, O2 ±0.07, O3 ±0.07 μB. Dy's 4f moment is left out, since its 4f electrons are held in the core. r²SCAN searched the magnetic orders from 14 collinear starts, and its best with opposed spins was then relaxed in PBE0, as were parallel spins. In PBE0 it lies 7.0 meV per Cu below them. The hybrid's coarser k-mesh shifts r²SCAN's own difference between the two by 9 meV per Cu, and may shift the hybrid's by much of that. So that difference isn't given as the energy between orders. In r²SCAN itself, the best order with opposed spins lies 10.3 meV per Cu below parallel spins.", "r²SCAN had relaxed the crystal to 13.62 Å³ per atom.", "Band gap (PBE0): 4.55 eV, direct. That is in the zone of the magnetic cell, which is twice as large as the crystal's primitive cell and folds its bands. On this structure r²SCAN's gap is 1.60 eV, and direct."]}, "run_times": {"this_calculation": ["The learned potential PET-OMat, first guess at the structure, which DFT may not use (36 atoms): 8 s on 4 vCPUs (Intel Xeon).", "Our DFT code, r²SCAN single point, 20 runs (spin-polarised): from 9 s (72 atoms, 3 k-points) to 89 s (36 atoms, 96 k-points) on 16 vCPUs, summing to 11 min.", "Our DFT code, r²SCAN single point, 7 runs (36 atoms): from 15 s (18 k-points, light settings) to 40 s (18 k-points, spin-polarised, light settings) on 4 vCPUs (AMD EPYC), summing to 3.1 min.", "Our DFT code, r²SCAN relaxation, 2 runs (36 atoms, spin-polarised, 5 steps): 28 s (24 k-points) and 67 s (40 k-points) on 16 vCPUs.", "Our DFT code, PBE0 single point, 2 runs (72 atoms, 3 k-points, spin-polarised): 9.1 to 12 min each on 32 vCPUs.", "Our DFT code, PBE0 single point, 2 runs (36 atoms, 6 k-points, spin-polarised): 4.2 to 5.8 min each on 16 vCPUs (Intel Xeon).", "Our DFT code, PBEsol+U single point, 2 runs (72 atoms, 4 k-points, spin-polarised): 28 to 37 s each on 16 vCPUs.", "Our DFT code, PBEsol+U single point, 2 runs (36 atoms, 6 k-points, spin-polarised): 22 to 24 s each on 4 vCPUs (AMD EPYC).", "Our DFT code, PBEsol+U search for the lowest filling of the orbitals, 2 runs (spin-polarised, light settings): 18 s (36 atoms, 6 k-points) and 48 s (72 atoms, 4 k-points) on 4 vCPUs (AMD EPYC).", "Our DFT code, PBE0 relaxation (72 atoms, 3 k-points, spin-polarised, 6 steps): 28 min on 32 vCPUs (Intel Xeon).", "Our DFT code, PBE0 relaxation (36 atoms, 6 k-points, spin-polarised, 6 steps): 14 min on 16 vCPUs (AMD EPYC).", "Our DFT code, r²SCAN single point with band energies, 3 runs (72 atoms, 48 k-points, spin-polarised): from 64 s (bands at 21 k-points) to 2.6 min (bands at 55 k-points) on 16 vCPUs (AMD EPYC), summing to 5.2 min.", "Our DFT code, PBE0 single point with band energies (72 atoms, 4 k-points, bands at 3 k-points, spin-polarised): 16 min on 32 vCPUs (AMD EPYC).", "Together these used 47 vCPU-hours."]}}